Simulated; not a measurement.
{"formula": "Cs3Ag3Ta2S8", "space_group": "C2", "property": "band gap under pressure", "method": {"name": "r²SCAN+rVV10, from cells of slightly less and more volume with the shape and atoms relaxed, at 0 K", "program": "dft", "known_error": "In our tests of r²SCAN on nine mostly stiff crystals without moments, the gap's dE/d ln V was on average 1.0 eV from the measured one and its dE/dP 7 meV per GPa, though a soft crystal's error per GPa can be many times that."}, "notes": ["The slopes leave out spin–orbit coupling, which can change them.", "The remaining notes are on the crystal's structure and ground state.", "r²SCAN+rVV10 puts Cu's and Ag's filled d levels too high, so such a compound's gap is typically 0.6 to 1.1 eV too narrow, and can close."], "caution": "Some of these results are doubtful; see the notes after them.", "values": {"gap_slope_with_pressure_meV_per_GPa": -115, "gap_slope_with_log_volume_eV": 1.71, "least_direct_gap_slope_with_log_volume_eV": 0.1, "hydrostatic_bulk_modulus_GPa": 14.8}, "structure": {"cell": {"a": 21.085, "b": 5.956, "c": 7.547, "beta": 95.81}, "sites": [["Cs", "2a", 0, 0, 0], ["Cs", "4c", 0.1768, 0.5526, 0.1881], ["Ag", "2b", 0, 0.2816, 0.5], ["Ag", "4c", 0.1308, 0.7861, 0.6695], ["Ta", "4c", 0.1322, 0.2847, 0.6882], ["S", "4c", 0.0488, 0.5021, 0.7714], ["S", "4c", 0.1016, 0.0806, 0.4313], ["S", "4c", 0.1632, 0.0572, 0.9238], ["S", "4c", 0.2175, 0.4996, 0.6418]], "relaxed_in": "r²SCAN+rVV10", "starting_structure": "a guess, made by putting other elements into another crystal's structure, and relaxing or resizing it with learned potentials"}, "ground_state": {"method": "r²SCAN+rVV10", "program": "dft", "energy_above_hull_meV_per_atom": 0, "band_gap_eV": 2.47, "band_gap_with_spin_orbit_eV": 2.45, "magnetic_order": "none"}, "notes_on_the_results": {"notes": ["With 2% less and more volume (steps of 0.02 in ln V), and the shape and atoms relaxed, the pressure changes by +0.32 and −0.27 GPa, which is a bulk modulus of 14.8 GPa. Each 1% of volume changes a by 0.67%, b by 0.10% and c by 0.24%, and the angles too.", "The r²SCAN+rVV10 gap changes by −37 meV when squeezed and by +31 meV when stretched, so dE/d ln V is 1.71 eV and dE/dP is −115.5 meV per GPa.", "The least direct gap changes by −3 meV when squeezed and by +1 meV when stretched, so its dE/d ln V is 0.10 eV and its dE/dP is −6.6 meV per GPa. The two sides differ, so that slope is rough.", "A slope of under 1 eV in the volume is within the method's error, so even its sign is unsure."]}, "run_times": {"this_property": ["r²SCAN+rVV10 relaxation in a fixed cell, 7 runs (16 atoms, 100 k-points): from 15 s (3 steps) to 57 s (5 steps) on 16 vCPUs, summing to 3.5 min.", "r²SCAN+rVV10 single point with band energies, 3 runs (16 atoms, 25 k-points, bands at 31 k-points): 7 to 14 s each on 16 vCPUs, summing to 29 s.", "Together these used 63 vCPU-minutes."]}}